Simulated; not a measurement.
{"formula": "Hf2V3Ru", "space_group": "P6_3/mmc", "property": "Mössbauer parameters", "of": {"nucleus": "99Ru"}, "method": {"name": "r²SCAN", "program": "dft", "known_error": "In our tests its isomer shifts missed 11 measured ones by 0.06 mm/s on average, of a range of 1.9."}, "notes": ["The parameters are for atoms at rest. Velocities are for the γ ray of 89.4 keV. The coupling is eQVzz, for the excited level's tabulated quadrupole moment Q of +231 mb (Stone, IAEA, INDC(NDS)-0833, 2021).", "The isomer shift is against Ru metal, from the density at the nucleus by a straight line that is fitted to the measured shifts of 11 sites. Four of those are complex ions, which we calculated in salts of our own choice. We haven't compared this nucleus's calculated couplings with measured ones.", "Spin–orbit coupling is left out, which can move the gradients at and beside Hf. In our tests it moved some heavy elements' by next to nothing, and Bi's in Bi₂Se₃ by over half."], "structure": {"cell": {"a": 5.224, "c": 8.179}, "sites": [["Hf", "4f", "1/3", "2/3", 0.0605], ["V", "6h", 0.8302, 0.6604, 0.25], ["Ru", "2a", 0, 0, 0]], "relaxed_in": "r²SCAN", "starting_structure": "a calculated one from the Materials Project"}, "values": {"sites": {"Ru": {"isomer_shift_mm_per_s": 0.33, "quadrupole_coupling_mm_per_s": 0.9, "Vzz_1e21_V_per_m2": 11.6, "asymmetry": 0, "Vzz_axis": "along c"}}}, "ground_state": {"method": "r²SCAN", "program": "dft", "energy_above_hull_meV_per_atom": 9, "magnetic_order": "none"}, "notes_on_the_results": {"notes": ["By Löwdin's projections, Ru's d orbitals hold 7.37 electrons, and dxy + dx²−y² − (dxz + dyz)/2 − dz² is −0.07, with z along the axis of Vzz. These counts move charge from anions to cations, so they compare only between sites with like neighbours, and to about 0.03 electron. A positive imbalance makes Vzz more positive, but uneven p orbitals, which aren't counted, often outweigh it.", "The remaining notes are on the crystal's structure and ground state.", "The crystal lies 9 meV per atom above another structure of this formula, one from Alexandria in space group R-3m."]}, "run_times": {"this_property": ["r²SCAN single point with electric field gradients (12 atoms, 1,152 k-points): 9 s on 16 vCPUs (AMD EPYC).", "r²SCAN single point with electric field gradients (12 atoms, 600 k-points): 39 s on 4 vCPUs (Intel Xeon).", "r²SCAN single point (12 atoms, 600 k-points): 50 s on 4 vCPUs (Intel Xeon).", "Together these used 8.3 vCPU-minutes."]}}